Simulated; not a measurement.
{"formula": "OsAs2", "space_group": "Pnnm", "property": "the gap and the moments in a hybrid functional", "method": {"name": "a hybrid functional, starting from the crystal as relaxed in r²SCAN", "program": "dft", "settings": {"hybrid": "B3LYP"}, "run_in": "B3LYP", "as_run": ["The DFT code calculated the crystal as relaxed in r²SCAN, with no atom moved, in B3LYP, which has 20% exact exchange at every range, with parameters fitted to molecules."], "in_general": "Bands and any moments are made self-consistent in the hybrid from the ground state's magnetic order, with atoms held and without spin–orbit coupling. The less a crystal screens, the more exact exchange it needs. In our tests against 125 nonmagnetic solids' measured gaps, HSE06 was mostly nearer where PBE0 gave under 5 eV, which averaged 0.5 too wide. PBE0 was nearer above. Beyond 6.5 eV both fell short. The DFT code gives the levels and the moments, and our own scripts find the band edges among them."}, "notes": ["The DFT code calculated the crystal as relaxed in r²SCAN, with no atom moved, in B3LYP, which has 20% exact exchange at every range, with parameters fitted to molecules."], "structure": {"cell": {"a": 5.42, "b": 6.208, "c": 3.041}, "sites": [["Os", "2a", 0, 0, 0], ["As", "4g", 0.171, 0.3664, 0]], "relaxed_in": "r²SCAN", "starting_structure": "a measured one from the Crystallography Open Database"}, "values": {"band_gap_by_B3LYP_in_eV": 1.67}, "notes_on_the_results": {"notes": ["Band gap (B3LYP): 1.67 eV, indirect, from a point near k = (0, 0.37, 0.19) to a point near k = (0, 0, 0.21). The least direct gap is 1.97 eV, at a point near k = (0.01, 0.25, 0.22). r²SCAN's own gap is 0.80 eV, and its least direct gap is 1.06 eV. Here k is in the reciprocal axes of the conventional cell."]}, "run_times": {"this_calculation": ["B3LYP single point (6 atoms, 180 k-points): 22 s on 16 vCPUs (AMD EPYC).", "B3LYP single point with band energies (6 atoms, 180 k-points, bands at 9 k-points): 21 s on 16 vCPUs (AMD EPYC).", "Together these used 11 vCPU-minutes."]}}